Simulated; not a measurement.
{"formula": "AgPuF6", "space_group": "P-31c", "property": "effective masses", "method": {"name": "r²SCAN without spin–orbit coupling or phonons, as the bare bands' conductivity masses, averaged over each edge's carriers at 300 K", "program": "The DFT code and BoltzTraP2 26.3.1"}, "notes": ["A carrier's mass is the harmonic mean over directions.", "The distance to the next band is the least at one k-point, among the states within 0.1 eV of the edge.", "A density-of-states mass is that of one band with both spins which would hold as many carriers.", "The moments are held in their order, which a real crystal may have lost at 300 K. Another order, even of nearly the same energy, can halve or double a heavy mass.", "Values are capped at 50 mₑ. A heavier mass is only rough, and the interpolation's noise can make it far too light.", "In reality an actinide's 5f bands are much changed by spin–orbit coupling and by correlation, which are left out, so the figures for any edge that is made of them are only a rough guide.", "Coordinates of k are in the reciprocal axes of the conventional cell.", "The remaining notes are on the crystal's structure and ground state.", "A partly filled 5f shell has several states in r²SCAN, and a calculation can end in one that is up to 0.1 eV per atom above the lowest, with another gap and another ranking of the magnetic orders.", "r²SCAN puts the filled 5f levels of plutonium too high and the empty ones too low, so the real gap may be much wider than r²SCAN's, as it was by 1.5 to 2 eV in our tests of three dioxides.", "r²SCAN can choose the wrong magnetic order, or give one to a crystal that really has none."], "caution": "Some of these results are doubtful; see the notes after them.", "values": {"electron_mass_mₑ": "over 50", "electron_masses_by_direction_mₑ": {"in the ab plane": "over 50", "along c": "over 50"}, "electron_density_of_states_mass_mₑ": 37, "effective_density_of_conduction_states_at_300_K_per_cm3": 5.6e+21, "conduction_bottom_at": "M", "distance_to_the_next_conduction_band_of_its_spin_eV": 0.0, "distance_to_the_conduction_bottom_of_the_other_spin_eV": 0.42, "hole_mass_mₑ": 11, "hole_masses_by_direction_mₑ": {"in the ab plane": 20, "along c": 5.8}, "hole_density_of_states_mass_mₑ": 7.4, "effective_density_of_valence_states_at_300_K_per_cm3": 5.1e+20, "valence_top_at": "near k = (0.65, −0.33, 0.35)", "distance_to_the_next_valence_band_of_its_spin_eV": 0.0, "distance_to_the_valence_top_of_the_other_spin_eV": 0.12}, "structure": {"cell": {"a": 5.504, "c": 11.02}, "sites": [["Ag", "2c", "1/3", "2/3", 0.25], ["Pu", "2b", 0, 0, 0], ["F", "12i", 0.0334, 0.3203, 0.1115]], "relaxed_in": "r²SCAN", "starting_structure": "a calculated one from the Alexandria database"}, "ground_state": {"method": "r²SCAN", "program": "dft", "energy_above_hull_meV_per_atom": 57, "magnetic_order": "ferromagnetic", "kind_of_order_is_decided_in_this_method": false}, "notes_on_the_results": {"notes": ["The conduction band comes within 0.02 eV of its bottom at a point near k = (0.65, −0.33, 0.35) too.", "Electrons, whose edge lies at M: 6100 mₑ in the ab plane and 1200 along c, with a harmonic mean of 2600. Their band comes within 0.02 eV of that edge at a point near k = (0.65, −0.33, 0.35), where the gap counts as direct. Their density-of-states mass, that of one band with both spins which would hold as many carriers as all their valleys do, is 37.0 mₑ. At the edge's own wavevector, the next band of its spin lies 0.01 eV higher. Among the states within 0.1 eV of the edge, that vertical distance falls to zero. The other spin's edge lies about 0.42 eV higher.", "The gap of these bands, 0.58 eV, is well under HSE06's, 1.68, so their edges may be other states than the real ones, or have other shapes.", "A check of the slopes at some points suggests that the interpolation makes the electrons about 11% too light.", "The remaining notes are on the crystal's structure and ground state.", "Another structure of this formula, one built by analogy with a form of AgUF₆, in space group P4_2/mcm, lies 9 meV per atom below the crystal.", "The ground state's moments on plutonium are the spins alone, without the orbital moments that spin–orbit coupling brings. The real moments on plutonium, and their order, may be quite different, or they may vanish.", "The magnetic order is undecided, since the lowest states are too close to rank with confidence."], "on_the_method": {"known_error": "We have no test on magnets or on bands as narrow as its electrons' and holes', whose masses depend strongly on the functional, and whose real carriers often hop as small polarons."}}, "run_times": {"this_property": ["r²SCAN single point with band energies, 6 runs (16 atoms, 196 k-points, spin-polarised): from 20 s (bands at 2 k-points) to 2.2 min (bands at 320 k-points) on 16 vCPUs, summing to 6.6 min.", "BoltzTraP2, band interpolation and Boltzmann transport (16 atoms, 14 bands, 199 irreducible k-points): 7 s on 4 vCPUs (Intel Xeon).", "Together these used 1.8 vCPU-hours."]}}